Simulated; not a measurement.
{"formula": "YAuAl3", "space_group": "I4mm", "property": "phonon-limited electrical resistivity", "method": {"name": "Harmonic phonons and their coupling to the electrons by linear response in r²SCAN, without spin–orbit coupling, and then the Boltzmann equation, whose result our own script scales to the converged plasma energy", "program": "dft", "known_error": "In our tests it gave 0.35 to 1.6 times the measured resistivities of 37 compounds, and typically 0.85 times."}, "notes": ["The mesh of phonons stands for a supercell 12 Å wide. The electrons' smearing of 0.4 eV, with which the phonons were calculated, can hide a weak charge-density wave. For the sums over the Fermi surface, the phonons and their coupling were interpolated onto a much denser mesh.", "The resistivity that is given without an axis is the inverse of the conductivity's mean over directions, the mean free path is a mean too, and the plasma energy a root mean square.", "Spin–orbit coupling is left out, which may matter with Au.", "In our tests on 20 superconductors, λ in r²SCAN was typically 1.5 times the value inferred from experiment."], "caution": "Some of these results are doubtful; see the notes after them.", "values": {"resistivity_300K_microohm_cm": 18, "resistivity_by_axis_300K_microohm_cm": {"a": 15, "c": 27}, "resistivity_rise_300K_percent_per_K": 0.37, "resistivity_77K_microohm_cm": 2.9, "resistivity_of_8nm_wire_along_best_of_three_axes_300K_microohm_cm": 44, "current_weighted_mean_free_path_300K_nm": 14, "drude_lifetime_300K_fs": 15, "electronic_thermal_conductivity_by_wiedemann_franz_300K_W_per_m_K": 42, "plasma_energy_eV": 4.3, "plasma_energy_by_axis_eV": {"a": 4.6, "c": 3.6}, "root_mean_square_fermi_speed_1e6_m_per_s": 0.76, "states_of_both_spins_at_fermi_level_per_eV_per_atom": 0.24, "electron_phonon_coupling_lambda": 0.27, "transport_electron_phonon_coupling": 0.28, "phonon_energy_below_which_half_of_the_transport_coupling_lies_meV": 12, "phonon_energy_below_which_half_of_the_resistivity_at_77K_lies_meV": 10}, "structure": {"cell": {"a": 4.183, "c": 11.106}, "sites": [["Y", "2a", 0, 0, 0], ["Au", "2a", 0, 0, 0.371], ["Al", "2a", 0, 0, 0.5913], ["Al", "4b", 0, 0.5, 0.24]], "relaxed_in": "r²SCAN", "starting_structure": "a calculated one, made by putting other elements into a structure from the Materials Project or the Crystallography Open Database and relaxing it with the learned potential PET-OMat"}, "ground_state": {"method": "r²SCAN", "program": "dft", "energy_above_hull_meV_per_atom": 0, "magnetic_order": "none"}, "notes_on_the_results": {"notes": ["In μΩ cm, the resistivity is 1207 times the transport coupling, λ_tr, over the square of the plasma energy in eV, times 0.95 for how fully 300 K excites the phonons, and times 1.00 for the rest: the current favours the states that scatter least, and the bands change within kT of the Fermi level. The rise with temperature and the value at 77 K are by Ziman's formula, which at 77 K lay 10 to 80% above the full Boltzmann equation in our tests.", "The wire is a square one along a, the best of three directions at right angles, whose walls scatter every electron diffusely. Wires in other directions may differ: in our two tests on cubic metals, they gave up to 7% more in NiAl, and about twice as much in ReO₃.", "The mean free path isn't scaled to the converged plasma energy, and its convergence with the mesh for the Fermi surface wasn't checked. With an eighth of the points on the mesh for the Fermi surface, the resistivity comes out 1% lower, and changes by up to 2% along single directions, and the wire's differs by 1%. The full mesh's density of states is within 3% of the converged one. The phonons' own mesh wasn't refined. At q = (0.5, 0, 0.5) in the reciprocal axes of the cell that is given, where a distortion would double the primitive cell, the phonons are merely interpolated, so an instability there could be missed."]}, "run_times": {"this_property": ["r²SCAN single point, 2 runs (5 atoms): 5 s (100 k-points) and 11 s (864 k-points) on 4 vCPUs (Intel Xeon).", "r²SCAN relaxation (5 atoms, 400 k-points, 2 steps): 8 s on 4 vCPUs (Intel Xeon).", "r²SCAN DFPT electron–phonon coupling with its ground state, Boltzmann resistivity and Eliashberg equations (5 atoms, 432 k-points, 16-point q-mesh, 8,192-point fine k- and q-mesh): 54 min on 16 vCPUs (Intel Xeon).", "Together these used 14 vCPU-hours."]}}